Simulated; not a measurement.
{"formula": "NaLi3TiSe4", "space_group": "P-43m", "property": "refractive index and optical absorption", "method": {"name": "r²SCAN+rVV10 by independent particles, moved to HSE06's gap, without excitons, local fields, phonons or spin–orbit coupling", "program": "dft", "known_error": "In our tests on 54 crystals with direct gaps over 1.2 eV, it missed the refractive index measured below the gap by 3% on average, while Abbe numbers were about a quarter too high, and absorption near the edge was often only half the measured."}, "notes": ["The onsets share the error of HSE06's gap. In our tests on 150 semiconductors to which it gave 1 to 4 eV, HSE06 missed the measured gap by 0.3 eV on average, and was up to about 1 eV too narrow in ionic ones.", "The remaining notes are on the crystal's structure and ground state.", "The gap in r²SCAN+rVV10 is typically 20 to 30% too narrow, by our tests."], "structure": {"cell": {"a": 6.121}, "sites": [["Na", "1a", 0, 0, 0], ["Li", "3c", 0, 0.5, 0.5], ["Ti", "1b", 0.5, 0.5, 0.5], ["Se", "4e", 0.276, 0.276, 0.276]], "relaxed_in": "r²SCAN+rVV10", "starting_structure": "a calculated one, made by putting other elements into a structure from the Materials Project or the Crystallography Open Database and relaxing it with the learned potential PET-OMat"}, "values": {"refractive_index_at_long_wavelengths": 2.08, "electronic_permittivity": 4.35, "refractive_index_at_589_nm": 2.21, "abbe_number": 11, "onset_of_direct_absorption_at_1_per_μm_eV": 3.52, "onset_above_band_gap_eV": 0.37, "onset_of_direct_absorption_at_10_per_μm_eV": 3.65, "direct_absorption_at_589_nm_per_μm": 0, "efficiency_of_an_ideal_solar_cell_0.5_μm_thick_by_direct_absorption_percent": 1.1}, "ground_state": {"method": "r²SCAN+rVV10", "program": "dft", "energy_above_hull_meV_per_atom": 41, "magnetic_order": "none"}, "notes_on_the_results": {"notes": ["Every transition is moved up by 0.73 eV, which makes the least direct gap 3.40 eV, as in HSE06. The band gap in HSE06 is 3.15 eV, and without phonons nothing is absorbed between the two.", "The transition across r²SCAN+rVV10's least direct gap, at M, is forbidden or nearly so: its Kane energy 2|p|²/m is under 0.01 eV. The first transition at that point whose mean Kane energy is 1 eV or more lies 0.62 eV higher.", "Up to 10 eV, the mean ε₂, smoothed by 0.1 eV, has 5 peaks, of which the lowest in energy and the most prominent are 5.7 at 3.8 eV, 5.6 at 4.3 eV, 5.4 at 5.4 eV and 4.7 at 6.5 eV.", "Sunlight (AM1.5G) offers 1.2 mA/cm² above the band gap of 3.15 eV, of which a film 500 nm thick on a mirror, with no reflection at its front, absorbs 0.4 by direct transitions. With only the radiative loss of a perfect absorber with that gap, a film's efficiency would be 1.1%."]}, "run_times": {"this_property": ["HSE06 single point with band energies (9 atoms, 54 k-points, bands at 2 k-points): 17 s on 16 vCPUs (Intel Xeon).", "r²SCAN+rVV10 single point with independent-particle optics (9 atoms, 5×5×5 k-mesh, 95 bands, k·p interpolation between the k-points): 40 s on 4 vCPUs (Intel Xeon).", "r²SCAN+rVV10 single point with independent-particle optics (9 atoms, 5×5×5 k-mesh, 1 k-point for the optics, 24 empty bands): 25 s on 4 vCPUs (Intel Xeon).", "Together these used 8.9 vCPU-minutes."]}}